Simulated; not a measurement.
{"material": "I4/mmm WSi₂(101) on Pmn2₁ WTe₂(001)", "family": "joints between two conductors", "design": {"substrate": "WTe2", "film": "WSi2", "fit": 1}, "method": "One abrupt interface between two stoichiometric slabs in vacuum, at 0 K, with the film strained to the substrate. Indices are on the axes of each space group's standard setting. Each crystal was relaxed beforehand in r²SCAN+rVV10 in VASP. The learned potential PET-MAD ranked its faces and endings, and with D3 chose the arrangement, and but for magnetic metals and some other magnets set the film's thinning and inner displacements and each slab's far face, which DFT holds as they are. r²SCAN+rVV10 in our DFT code (PAW, 480 eV, dipole correction) relaxed up to 6 Å on each side of the interface, and the same atoms of each slab alone, for up to three pairs of endings. The values are those of the pair with the highest work of separation less the cost of its two cuts, which is the potential's less what the bare slabs gain in DFT.", "check_against_measurements": {"summary": "The works were compared with published values for 30 pairs. The 6 pairs of solid elements, whose values rest on estimated surface energies, were 0.27 J/m² off (root mean square), but the 24 of a metal on a carbide, nitride or boride, mostly measured as liquid drops and then raised by 28% (the median by which the solid metals' calculated surface energies exceed their liquids' measured surface tensions), were 1.3 J/m² too high on average, and their differences hardly beat predicting none (1.15 against 1.26 J/m²). The work functions of 41 faces, nearly all of elements, were 0.31 eV off, and 0.11 eV too low on average. Works between other compounds, and the distance, are unchecked. About a fifth of the library was added after this comparison: most of its magnets, ordered alloys and semimetals, every crystal of over 24 atoms, and those with Pr, Nd or a noble gas.", "properties": {"work of separation": {"bar": "missed, with an error in a change of 1.18 J/m², against a bar of 0.45 and 1.44 for predicting no change", "least_change_taken_as_resolved": "1.45 J/m²"}, "contact potential": {"bar": "missed, with an error in a change of 0.41 eV, against a bar of 0.30 and 0.82 for predicting no change", "least_change_taken_as_resolved": "0.45 eV"}}}, "warnings": ["Nothing tests how far the two crystals would react in time, or whether this interface could be grown. Other faces, endings or oxygen contents can give very different values."], "caution": "Some of these results are doubtful; see the notes after them.", "substrate": {"formula": "WTe2", "space_group": "Pmn2_1", "lattice_lengths_A": [3.497, 6.279, 14.387], "face": "(001)", "cells_in_the_ending": 1, "outer_planes_before_relaxing": "Te, Te at 0.6 Å, W₂ at 2.1 Å", "on_the_relaxed_bare_face": "each element's outermost atom lies at a depth of 0.0 Å for Te and 2.0 Å for W", "bare_work_function_eV": 4.67}, "film": {"formula": "WSi2", "space_group": "I4/mmm", "lattice_lengths_A": [3.204, 3.204, 7.795], "face": "(101)", "cells_in_the_ending": 1, "outer_planes_before_relaxing": "Si, W at 1.0 Å, Si at 2.0 Å, Si at 3.0 Å", "on_the_relaxed_bare_face": "each element's outermost atom lies at a depth of 0.0 Å for Si and 1.0 Å for W", "note": "The lattice lengths are the unstrained crystal's, and the bare levels the strained film's.", "bare_work_function_eV": 5.22}, "fit": "5 cells of WSi₂(101) on 3 of WTe₂(001), with [1-3-1] along [010], in 65.9 Å² and 96 atoms; the film is strained by +2.3% and −4.6% in the plane and +0.6% along its normal", "values": {"work_of_separation_J_per_m2": 0.42, "shortest_distance_across_A": 2.57, "contact_potential_eV": 0.55}, "standard_errors": {}, "definitions": {"work_of_separation_J_per_m2": "The energy to part the interface into two relaxed slabs, with the film still strained.", "shortest_distance_across_A": "The shortest distance between an atom of the substrate and one of the film.", "contact_potential_eV": "The film's work function less the substrate's, on the bare faces that join."}, "search": ["the learned potential PET-MAD, with D3's dispersion, relaxed 32 placings, and has a work of separation of 0.79 J/m² for this one", "WTe₂ ends, before relaxing and in one cell of its face, in Te, Te at 0.6 Å, W₂ at 2.1 Å", "WSi₂ ends, before relaxing and in one cell of its face, in Si, W at 1.0 Å, Si at 2.0 Å, Si at 3.0 Å"], "other_endings": [], "bonding": "shortest distance across 2.57 Å (Si–Te, the film's atom first); contacts within 1.17 times their covalent radii and 0.7 Å of both atoms' shortest: Si–Te 7.6 per nm² at 2.57–2.83 Å, W–Te 4.6 per nm² at 2.87–3.36 Å", "structure": {"cell_A": [[0.0, 6.279, 0.0], [-10.49, 0.0, 0.0], [0.0, 0.0, 38.4]], "symbols": "Te Te W W Te Te Te Te W W Te Te Te Te W W Te Te Te Te W W Te Te Te Te W W Te Te Te Te W W Te Te Si W Si Si W Si Si W Si Si W Si Si W Si Si W Si Si W Si Si W Si Si W Si Si W Si Si W Si Si W Si Si W Si Si W Si Si W Si Si W Si Si W Si Si W Si Si W Si Si W Si", "substrate_atoms": 36, "positions_from_the_learned_potential_A": [[-5.24, 1.88, 7.21], [-6.99, 4.99, 7.81], [-6.99, 2.51, 9.18], [-5.25, 0.27, 9.39], [-5.25, 4.06, 10.75], [-6.99, 0.9, 11.37], [-6.95, 3.71, 14.44], [-5.33, 0.51, 14.95], [-5.28, 2.95, 16.42], [-6.95, 5.28, 16.69], [-6.96, 1.43, 18.17], [-5.16, 4.61, 18.63], [-1.74, 1.88, 7.21], [-3.49, 4.99, 7.81], [-3.49, 2.51, 9.18], [-1.75, 0.27, 9.39], [-1.75, 4.06, 10.75], [-3.5, 0.9, 11.37], [-3.58, 3.56, 14.32], [-1.75, 0.37, 14.98], [-1.89, 2.91, 16.26], [-3.69, 5.23, 16.44], [-3.54, 1.37, 17.83], [-1.73, 4.67, 18.19], [-8.73, 1.88, 7.21], [-10.49, 4.99, 7.81], [-10.48, 2.51, 9.18], [-8.74, 0.27, 9.39], [-8.75, 4.06, 10.75], [0.0, 0.9, 11.37], [-10.41, 3.52, 14.48], [-8.6, 0.52, 15.01], [-8.53, 2.96, 16.45], [-10.25, 5.26, 16.51], [-10.47, 1.51, 17.76], [-8.75, 4.53, 18.62], [-9.69, 3.22, 31.19], [-1.04, 1.78, 30.25], [-0.76, 4.11, 29.34], [-8.86, 3.92, 28.36], [-0.19, 2.48, 27.31], [-10.39, 4.81, 26.35], [-1.7, 3.37, 25.37], [-9.78, 3.2, 24.39], [-1.12, 1.76, 23.41], [-0.79, 4.05, 22.4], [-0.55, 0.13, 21.57], [-0.31, 2.35, 20.47], [-1.3, 5.74, 31.19], [-3.14, 4.29, 30.25], [-2.86, 0.34, 29.34], [-0.47, 0.15, 28.36], [-2.29, 4.99, 27.31], [-2.0, 1.04, 26.35], [-3.8, 5.88, 25.36], [-1.41, 5.7, 24.41], [-3.21, 4.26, 23.37], [-2.93, 0.31, 22.42], [-2.6, 2.61, 21.53], [-2.32, 4.92, 20.68], [-5.5, 4.48, 31.19], [-7.33, 3.04, 30.25], [-7.05, 5.36, 29.34], [-4.67, 5.17, 28.36], [-6.48, 3.74, 27.31], [-6.2, 6.07, 26.35], [-7.98, 4.63, 25.36], [-5.6, 4.44, 24.35], [-7.4, 3.0, 23.31], [-7.14, 5.36, 22.35], [-6.82, 1.36, 21.33], [-6.6, 3.65, 20.7], [-3.4, 1.97, 31.19], [-5.24, 0.53, 30.25], [-4.96, 2.85, 29.34], [-2.57, 2.66, 28.36], [-4.39, 1.22, 27.31], [-4.1, 3.55, 26.35], [-5.89, 2.11, 25.36], [-3.51, 1.92, 24.39], [-5.32, 0.49, 23.32], [-4.98, 2.79, 22.36], [-4.72, 5.14, 21.39], [-4.38, 1.17, 20.51], [-7.59, 0.71, 31.19], [-9.43, 5.55, 30.25], [-9.15, 1.59, 29.34], [-6.77, 1.41, 28.36], [-8.58, 6.25, 27.31], [-8.29, 2.3, 26.35], [-10.08, 0.86, 25.38], [-7.69, 0.68, 24.36], [-9.5, 5.52, 23.37], [-9.24, 1.62, 22.41], [-8.95, 3.91, 21.38], [-8.81, 0.08, 20.59]], "relaxed_positions_A": [[-5.24, 1.88, 7.21], [-6.99, 4.99, 7.81], [-6.99, 2.51, 9.18], [-5.25, 0.27, 9.39], [-5.25, 4.06, 10.75], [-6.99, 0.9, 11.37], [-6.99, 3.69, 14.4], [-5.35, 0.53, 14.95], [-5.3, 2.98, 16.38], [-7.01, 5.26, 16.66], [-6.99, 1.42, 18.04], [-5.25, 4.6, 18.62], [-1.74, 1.88, 7.21], [-3.49, 4.99, 7.81], [-3.49, 2.51, 9.18], [-1.75, 0.27, 9.39], [-1.75, 4.06, 10.75], [-3.5, 0.9, 11.37], [-3.6, 3.59, 14.32], [-1.79, 0.38, 15.03], [-1.96, 2.94, 16.31], [-3.74, 5.24, 16.47], [-3.6, 1.38, 17.82], [-1.77, 4.72, 18.21], [-8.73, 1.88, 7.21], [-10.49, 4.99, 7.81], [-10.48, 2.51, 9.18], [-8.74, 0.27, 9.39], [-8.75, 4.06, 10.75], [0.0, 0.9, 11.37], [-10.47, 3.54, 14.5], [-8.67, 0.54, 15.0], [-8.55, 2.97, 16.43], [-10.28, 5.28, 16.53], [-10.51, 1.57, 17.76], [-8.78, 4.56, 18.61], [-9.65, 3.24, 31.25], [-1.0, 1.79, 30.3], [-0.72, 4.12, 29.39], [-8.82, 3.93, 28.41], [-0.15, 2.49, 27.36], [-10.35, 4.82, 26.4], [-1.65, 3.38, 25.43], [-9.74, 3.2, 24.42], [-1.06, 1.76, 23.43], [-0.76, 4.06, 22.45], [-0.52, 0.12, 21.59], [-0.29, 2.35, 20.47], [-1.26, 5.75, 31.25], [-3.1, 4.31, 30.3], [-2.82, 0.35, 29.39], [-0.43, 0.16, 28.41], [-2.25, 5.0, 27.36], [-1.96, 1.05, 26.4], [-3.76, 5.89, 25.42], [-1.37, 5.71, 24.44], [-3.17, 4.27, 23.41], [-2.89, 0.33, 22.47], [-2.58, 2.62, 21.56], [-2.33, 4.92, 20.71], [-5.45, 4.49, 31.25], [-7.29, 3.05, 30.3], [-7.01, 5.37, 29.39], [-4.63, 5.19, 28.41], [-6.44, 3.75, 27.36], [-6.15, 6.08, 26.4], [-7.94, 4.64, 25.41], [-5.56, 4.46, 24.38], [-7.36, 3.01, 23.37], [-7.11, 5.37, 22.41], [-6.78, 1.36, 21.4], [-6.57, 3.64, 20.75], [-3.36, 1.98, 31.25], [-5.19, 0.54, 30.3], [-4.91, 2.86, 29.39], [-2.53, 2.67, 28.41], [-4.34, 1.23, 27.36], [-4.06, 3.56, 26.4], [-5.85, 2.13, 25.41], [-3.47, 1.94, 24.42], [-5.28, 0.51, 23.37], [-4.95, 2.82, 22.42], [-4.7, 5.16, 21.43], [-4.37, 1.19, 20.54], [-7.55, 0.72, 31.25], [-9.39, 5.56, 30.3], [-9.11, 1.61, 29.39], [-6.72, 1.42, 28.41], [-8.54, 6.26, 27.36], [-8.25, 2.31, 26.4], [-10.04, 0.87, 25.43], [-7.65, 0.69, 24.39], [-9.46, 5.52, 23.4], [-9.19, 1.62, 22.46], [-8.93, 3.91, 21.4], [-8.79, 0.09, 20.6]], "largest_force_eV_per_A": 0.045}, "notes_on_the_results": {"warnings": ["WTe₂ has few states at its Fermi level, which its faces, strain or doping can therefore move, and it's calculated without spin–orbit coupling."]}, "run_times": ["structure search with the learned potential PET-MAD and D3 (96 atoms): 168 s on 16 vCPUs (AMD EPYC).", "r²SCAN+rVV10 relaxation of a slab in our DFT code, 3 runs (36 to 96 atoms): 47 to 269 s each on 16 vCPUs (AMD EPYC).", "r²SCAN+rVV10 single point of a slab in our DFT code (96 atoms): 338 s on 60 vCPUs (AMD EPYC).", "r²SCAN+rVV10 single point of a slab in our DFT code, 2 runs (36 to 60 atoms): 97 to 156 s each on 16 vCPUs (AMD EPYC)."]}